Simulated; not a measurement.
{"series": "Capture at the (+4/+3) level of Al on an anion's site, in several hosts", "what_changes": "the host", "about": "These values are gathered from the members' own records, and the series may have further members that aren't given here. A pair of members is compared in the methods that have both. The methods disagree on it if two put it in opposite orders, each by more than any stated margin, and it's otherwise too close to tell if one is within that margin. Signs are counted likewise. A percentage is null where the mean size is within the margin. Agreement between methods doesn't show that they're right.", "quantities": [{"quantity": "the level above the valence band, in eV", "methods_and_checks": ["DFT, in supercells of 120 to 224 sites, with the screened hybrid HSE06, r²SCAN with 1/ε∞ of exact exchange (DD-r²SCAN), the middle-range hybrid HISS and plain r²SCAN. Each has its own band edges and its own curves, along the line between the two charges' minima. A small v is a vacancy. HSE06's levels passed their lab check, missing 55 measured ones, mostly in Si, Ge and GaN, by 0.13 eV on average (10% of the gap), while HISS's and r²SCAN's failed it. HSE06's differences within a host missed by 0.14 eV, nearly their own mean size, its only three in oxides were about 0.4 eV too shallow, and no gate oxide or silicon nitride was checked."], "members": [{"member": "Al_As in zinc-blende AlAs", "note": "+3 is never the stable charge. It's outside the gap in r²SCAN.", "HSE06": 0.19, "DD-r²SCAN": 0.25, "HISS": 0.34, "r²SCAN": -0.05}, {"member": "Al_N in wurtzite AlN", "note": "+3 is never the stable charge. Its own record has further notes. The search for starts, in HSE06 or r²SCAN, met a state well under its own lowest Al_N(+4), at this charge or another, in which the host had rearranged further or another defect had formed. That state wasn't taken as a start.", "HSE06": 2.52, "DD-r²SCAN": 3.01, "HISS": 3.08, "r²SCAN": 1.9}], "agreement": {"margin": 0.03, "all methods": {"on_each_member's_sign": {"agree": 1, "disagree": 1}, "on_each_pair's_order": {"agree": 1, "disagree": 0}}, "DD-r²SCAN against HSE06": {"on_each_member's_sign": {"agree": 2, "disagree": 0}, "on_each_pair's_order": {"agree": 1, "disagree": 0}, "mean_difference": 0.275, "mean_absolute_difference_as_percent_of_the_mean_size": 20.3, "mean_absolute_difference_in_changes_between_members_as_percent_of_their_mean_size": 18.5}, "HISS against HSE06": {"on_each_member's_sign": {"agree": 2, "disagree": 0}, "on_each_pair's_order": {"agree": 1, "disagree": 0}, "mean_difference": 0.355, "mean_absolute_difference_as_percent_of_the_mean_size": 26.2, "mean_absolute_difference_in_changes_between_members_as_percent_of_their_mean_size": 17.6}, "r²SCAN against HSE06": {"on_each_member's_sign": {"agree": 1, "disagree": 1}, "on_each_pair's_order": {"agree": 1, "disagree": 0}, "mean_difference": -0.43, "mean_absolute_difference_as_percent_of_the_mean_size": 31.7, "mean_absolute_difference_in_changes_between_members_as_percent_of_their_mean_size": 16.3}}}, {"quantity": "the mean of the two charges' relaxation energies, in eV", "methods_and_checks": ["DFT, in supercells of 120 to 224 sites, with the screened hybrid HSE06, r²SCAN with 1/ε∞ of exact exchange (DD-r²SCAN), the middle-range hybrid HISS and plain r²SCAN. Each has its own band edges and its own curves, along the line between the two charges' minima. A small v is a vacancy. These missed their lab check: 20 in HSE06, mostly in GaN, were too large by 0.17 eV on average (53% of their mean), as an offset and not a factor, though changes within a host were good to 28%."], "members": [{"member": "Al_As in zinc-blende AlAs", "note": "+3 is never the stable charge.", "HSE06": 0.5, "DD-r²SCAN": 0.48, "HISS": 0.58, "r²SCAN": 0.43}, {"member": "Al_N in wurtzite AlN", "note": "+3 is never the stable charge. Its own record has further notes.", "HSE06": 1.3, "DD-r²SCAN": 1.37, "HISS": 1.42}]}, {"quantity": "the classical barrier to capturing an electron, in eV, where the level is in the gap and the curves give one under 2.5", "methods_and_checks": ["DFT, in supercells of 120 to 224 sites, with the screened hybrid HSE06, r²SCAN with 1/ε∞ of exact exchange (DD-r²SCAN), the middle-range hybrid HISS and plain r²SCAN. Each has its own band edges and its own curves, along the line between the two charges' minima. A small v is a vacancy. These missed their lab check: half of 16 in HSE06 were 0.12 to 2.3 eV where the measured activation energy is under 0.09, so a high one doesn't show that the real capture is slow."], "members": [{"member": "Al_As in zinc-blende AlAs", "note": "+3 is never the stable charge. HSE06's, DD-r²SCAN's and HISS's rest on an extended curve."}, {"member": "Al_N in wurtzite AlN", "note": "+3 is never the stable charge. Its own record has further notes. HSE06's and r²SCAN's rest on an extended curve."}]}, {"quantity": "the classical barrier to capturing a hole, in eV, where the level is in the gap and the curves give one under 2.5", "methods_and_checks": ["DFT, in supercells of 120 to 224 sites, with the screened hybrid HSE06, r²SCAN with 1/ε∞ of exact exchange (DD-r²SCAN), the middle-range hybrid HISS and plain r²SCAN. Each has its own band edges and its own curves, along the line between the two charges' minima. A small v is a vacancy. These missed their lab check: half of 16 in HSE06 were 0.12 to 2.3 eV where the measured activation energy is under 0.09, so a high one doesn't show that the real capture is slow."], "members": [{"member": "Al_As in zinc-blende AlAs", "note": "+3 is never the stable charge.", "HSE06": 0.05, "DD-r²SCAN": 0.03, "HISS": 0.03}, {"member": "Al_N in wurtzite AlN", "note": "+3 is never the stable charge. Its own record has further notes."}]}]}